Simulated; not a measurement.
{"formula": "Ti2Mn2RuIrSi2", "space_group": "P-4m2", "property": "plasma frequency and Fermi velocity", "method": {"name": "r²SCAN", "program": "The DFT code and BoltzTraP2 26.3.1", "known_error": "In our tests on 28 metals, its plasma frequencies missed the measured ones by 13% in the median and were mostly too high, most of all in the magnets Fe and FeSn, at 1.7 and 2.6 times the measured."}, "notes": ["BoltzTraP2 interpolated the bands from 189 irreducible k-points. The sums over the Fermi surface are at 300 K, without spin–orbit coupling. The plasma frequency is Drude's, unscreened. All electrons are taken to have one mean free path λ, which isn't calculated. Correlations that make electrons heavier are left out.", "These are the figures of the magnetic order that is given, and can change much with that order.", "The remaining notes are on the crystal's structure and ground state.", "r²SCAN can give a metal moments that are too large, or that the real one lacks, and can choose the wrong order."], "structure": {"cell": {"a": 4.154, "c": 5.865}, "sites": [["Ti", "2g", 0, 0.5, 0.2452], ["Mn", "1a", 0, 0, 0], ["Mn", "1c", 0.5, 0.5, 0.5], ["Ru", "1b", 0.5, 0.5, 0], ["Ir", "1d", 0, 0, 0.5], ["Si", "2g", 0, 0.5, 0.7546]], "relaxed_in": "r²SCAN", "starting_structure": "a calculated one from the Open Quantum Materials Database"}, "values": {"plasma_frequency_eV": 2.5, "rms_fermi_velocity_1e5_m_per_s": 2.67, "resistivity_times_mean_free_path_1e-16_ohm_m2": 22.0, "lowest_plasma_frequency_eV": 2.45, "highest_plasma_frequency_eV": 2.61, "resistivity_times_mean_free_path_along_best_axis_1e-16_ohm_m2": 19.8, "resistivity_times_mean_free_path_along_worst_axis_1e-16_ohm_m2": 23.3, "spin_polarisation_of_current_percent": -71}, "ground_state": {"method": "r²SCAN", "program": "dft", "energy_above_hull_meV_per_atom": 103, "magnetic_order": "ferromagnetic"}, "notes_on_the_results": {"notes": ["The plasma frequency is 2.45 eV in the ab plane and 2.61 along c, with a root mean square of 2.50.", "The resistivity times λ is 23.3 × 10⁻¹⁶ Ω m² in the ab plane and 19.8 along c, with a harmonic mean of 22.0.", "The mean plasma frequency is 0.96 eV for the majority spin and 2.31 eV for the minority spin, which add in squares. In these sums the two spins have 0.03 and 0.39 states per eV and atom, with root-mean-square velocities of 3.87 and 2.56 × 10⁵ m/s. With one relaxation time, the current's spin polarisation is 71%, in favour of the minority spin."]}, "run_times": {"this_property": ["r²SCAN single point with band energies, 3 runs (8 atoms, 864 k-points, spin-polarised): from 16 s (bands at 189 k-points) to 29 s (bands at 320 k-points) on 16 vCPUs (AMD EPYC), summing to 64 s.", "BoltzTraP2, band interpolation and Boltzmann transport, 2 runs (8 atoms, 10 bands): 6 s (84 irreducible k-points) and 6 s (189 irreducible k-points) on 4 vCPUs (AMD EPYC).", "Together these used 18 vCPU-minutes."]}}